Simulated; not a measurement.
{"subject": "Diffusion of one Ir adatom on Cu(100) under 3% of biaxial tension", "series": ["Adatoms on Cu(100) under 3% of biaxial tension, in which the adatom changes", "Ir adatoms on Cu(100), under strain, in which the biaxial strain changes"], "substrate": "The cell has Cu₈₀ and one adatom, in 10.37 × 10.37 Å at 90°, and is 22.6 Å high. It was cut from the fcc crystal (a = 3.561 Å in r²SCAN+rVV10), with close-packed rows along x, and its lowest 32 atoms are held. The clean slab was relaxed in each semilocal method, also from one random shake, which found nothing lower by over 0.02 eV. No other reconstruction was tried, whatever the real face does.", "method": {"r²SCAN+rVV10": "Plane-wave PAW in the DFT code, with a cutoff of 570 eV (the middle of a smooth one), 3 × 3 k-points centred on Γ, Gaussian smearing of 0.15 eV extrapolated to zero, and a dipole correction. Spin is collinear, with a free moment. Each site and saddle is converged to 0.03 eV/Å on DFT's own forces, and each saddle's DFT curvature along its path is negative or nearly zero, unless a doubt says otherwise. Forces had an SCF tolerance of 1e-6 eV an atom, which is looser than the default. Each energy had the default, and the program's search for lower electronic states.", "PBEsol": "Converged in the same way at its own lattice constant (+0.1%), with a cutoff of 420 eV. Its points began at r²SCAN+rVV10's, and it had no search of its own for other sites or paths.", "RPBE": "Converged in the same way at its own lattice constant (+3.2%), with a cutoff of 420 eV. Its points began at r²SCAN+rVV10's, and it had no search of its own for other sites or paths.", "search": "The learned potential PET-MAD-S v1.6.0, corrected to this case's 14 r²SCAN+rVV10 points, proposed the structures. From 5 unlike places it found 1 site and traced 1 path between sites, and 2 exchanges with one surface atom, of which DFT followed the lowest if it came within about 0.6 eV of the hops. Every energy here is DFT's, but which sites a saddle joins, and the stability of each point in other directions, rest on that corrected potential.", "left_out": "The energies have no zero-point or thermal part, and no spin–orbit coupling. The cell is neutral, and the surface has no defects but those named."}, "known_errors": ["No measurement on a strained, capped, alloyed or partly covered metal was compared. Against 87 measured barriers on flat faces, mostly of metals, r²SCAN+rVV10's median error is 26% (0.08 eV), more often too high than too low, which misses our mark of 20%. Between cases that share an adatom or a substrate and differ by over 0.1 eV, it has the right order in 169 of 186 pairs, with a mean error of 47% of the mean difference. The measurements have errors too, and those of different laboratories sometimes differ severalfold. On the 67 that all three have, the median errors are 25% in r²SCAN+rVV10, 26% in PBEsol and 19% in RPBE.", "Against 26 measured adsorption energies of metal atoms, nearly all on metals, r²SCAN+rVV10's median error is 26% (0.53 eV; always guessing the measured median gives 15%), and it binds too strongly in 21. That misses our mark of 10%.", "A harder search from other starts, begun on another potential, was made for 24 random cases of this sort. It changed none of 31 barriers by over 0.03 eV, and 2 more had a value in only one of the searches. Rearranged structures are only met by chance, and it met one over 0.1 eV below the usual search's lowest in 1 of those cases. In one its lowest site was 1.6 eV (20%) higher.", "In 15 random cases on flat metals, two more layers with a finer k-mesh and more vacuum changed barriers by a mean of 0.01 eV (2% of their mean size) and at most 0.03 eV, and adsorption energies by a mean of 0.04 eV (1% or less of their mean size) and at most 0.14 eV. In 1 case the larger cell gave no barrier. In one more the two cells' lowest sites were unlike structures, 2.8 eV apart.", "In 11 random cases on flat metals, a wider cell changed barriers by a mean of 0.01 eV (3% of their mean size) and at most 0.07 eV, and adsorption energies by a mean of 0.04 eV (1% of their mean size) and at most 0.11 eV. In one more the two cells' lowest sites were unlike structures, 1.1 eV apart."], "meanings": "An adsorption energy is from the clean slab and the free atom, and is negative where the atom binds. A barrier for hopping is the highest saddle on the lowest route that was found from the adatom's lowest site to a copy of it, less that site's energy. A structure counts as rearranged, and not as a site, if an atom of the slab has left its place, or if the adatom lies over 2 Å below where it would touch the slab from above (by covalent radii). In an exchange the adatom takes a surface atom's place, and that atom becomes the adatom. Its barrier also counts from the lowest site.", "energies_eV": {"barrier for hopping, in the easiest direction": {"r²SCAN+rVV10": 1.202, "PBEsol": 1.266, "RPBE": 1.152}, "barrier for exchange with a surface atom": {"r²SCAN+rVV10": 0.388, "PBEsol": 0.365, "RPBE": 0.332}, "adsorption energy": {"r²SCAN+rVV10": -5.148, "PBEsol": -5.873, "RPBE": -4.406}, "energy after an exchange, from the adatom's lowest site": {"r²SCAN+rVV10": -1.045}}, "agreement_between_methods": ["The barrier for hopping spans 0.114 eV among these 3 methods, or 9% of their mean size.", "The adsorption energy spans 1.467 eV among these 3 methods, or 29% of their mean size.", "Of the easiest hop and exchange, exchange is lower in r²SCAN+rVV10, PBEsol and RPBE.", "They agree on the sign of each energy that more than one of them gives."], "rates_per_second": {"about": "At 25, 100, 250 and 400 °C, for crossing one copy of that saddle from the site that its barrier counts from, by transition-state theory with no tunnelling or recrossing. Every method takes r²SCAN+rVV10's prefactors, which treat the adatom alone, on a held slab, as a quantum harmonic oscillator. The prefactors haven't been checked against measurements, and an error of 0.1 eV in a barrier changes a rate 49-fold at 25 °C and 5.6-fold at 400 °C.", "hopping, in the easiest direction": {"prefactor": "3.0e12, 3.0e12, 3.0e12, 3.0e12 (from vibrations of 3.5, 3.5 and 3.8 THz at the site, and 3.8 and 4.1 THz across the saddle)", "r²SCAN+rVV10": "1.5e-8, 1.8e-4, 7.9e0, 3.0e3", "PBEsol": "1.2e-9, 2.4e-5, 1.9e0, 1.0e3", "RPBE": "1.0e-7, 8.3e-4, 2.4e1, 7.1e3", "fastest_over_slowest": "85, 35, 13, 7.1"}, "exchange with a surface atom": {"prefactor": "3.0e12, 3.0e12, 3.0e12, 3.0e12 (assumed to be that for hopping in the easiest direction, so these rates may be tenfold off or more)", "r²SCAN+rVV10": "8.3e5, 1.7e7, 5.5e8, 3.7e9", "PBEsol": "2.0e6, 3.5e7, 9.1e8, 5.6e9", "RPBE": "7.4e6, 9.9e7, 1.9e9, 9.8e9", "fastest_over_slowest": "8.8, 5.7, 3.5, 2.6"}}, "routes_in_r²SCAN+rVV10": {"barrier for hopping, in the easiest direction": "Routes of this height span the whole plane. On the corrected potential one of them has 1 move, of 2.6 Å, and advances by (2.6, 0.0) Å.", "barrier for exchange with a surface atom": "On the corrected potential the Cu atom that is pushed out ends 3.7 Å from where the adatom was."}, "sites_and_saddles_in_r²SCAN+rVV10": {"lowest site": {"place": "a fourfold hollow", "nearest_neighbours_A": "4 Cu at 2.39, 1 Cu at 2.86", "height_over_the_clean_slab's_outermost_atom_A": 1.38, "most_displaced_atom_of_the_slab": "Cu, by 0.17 Å", "adatom's_Bader_charge_e": -0.54, "adatom's_Hirshfeld_moment_muB": 0.45, "cell's_moment_muB": 0.56, "change_in_the_work_function_eV": 0.03, "atoms_around_the_adatom_A": "Ir 0.00 0.00 0.00; Cu -1.41 -1.41 -1.32; Cu 1.41 -1.41 -1.32; Cu -1.41 1.41 -1.32; Cu 1.41 1.41 -1.32; Cu 0.00 0.00 -2.86; Cu 0.00 -2.59 -3.02; Cu 2.60 0.00 -3.01; Cu -2.60 0.00 -3.02; Cu 0.00 2.60 -3.02"}, "saddle of the hop": {"energy_over_the_lowest_site_eV": 1.202, "place": "a bridge", "nearest_neighbours_A": "2 Cu at 2.29", "height_over_the_clean_slab's_outermost_atom_A": 1.52, "most_displaced_atom_of_the_slab": "Cu, by 0.33 Å", "adatom's_Bader_charge_e": -0.41, "adatom's_Hirshfeld_moment_muB": 1.21, "cell's_moment_muB": 1.22, "change_in_the_work_function_eV": -0.01, "adatom's_rough_share_of_the_motion_along_the_path": 0.9, "atoms_around_the_adatom_A": "Ir 0.00 0.00 0.00; Cu 0.00 -1.60 -1.64; Cu 0.00 1.60 -1.64; Cu 2.48 1.28 -1.40; Cu -2.48 -1.28 -1.40; Cu -2.48 1.28 -1.40; Cu 2.48 -1.28 -1.40; Cu -1.28 0.00 -3.16; Cu 1.28 0.00 -3.16"}, "saddle of the exchange": {"energy_over_the_lowest_site_eV": 0.388, "nearest_neighbours_A": "1 Cu at 2.34, 2 Cu at 2.35, 1 Cu at 2.51, 1 Cu at 2.52", "height_over_the_clean_slab's_outermost_atom_A": 0.93, "most_displaced_atom_of_the_slab": "Cu, by 1.09 Å, with its neighbours 2 Cu at 2.30, 1 Ir at 2.34, 1 Cu at 2.37, 1 Cu at 2.66 Å", "adatom's_Bader_charge_e": -0.58, "adatom's_Hirshfeld_moment_muB": 0.0, "change_in_the_work_function_eV": 0.19, "adatom's_rough_share_of_the_motion_along_the_path": 0.42, "atoms_around_the_adatom_A": "Ir 0.00 0.00 0.00; Cu -1.63 -1.63 -0.41; Cu 1.89 -1.07 -0.89; Cu -1.07 1.89 -0.89; Cu 0.34 0.34 -2.46; Cu 1.68 1.68 -0.84; Cu -2.20 0.29 -2.44; Cu 0.29 -2.20 -2.44; Cu 2.94 0.36 -2.59; Cu 0.36 2.94 -2.59; Cu -0.89 -3.75 -0.90; Cu -3.75 -0.89 -0.90; Cu 1.68 -3.58 -0.94; Cu -3.58 1.68 -0.94; Cu -2.26 -2.26 -2.61"}, "end of the exchange": {"energy_over_the_lowest_site_eV": -1.045, "nearest_neighbours_A": "1 Cu at 2.42, 1 Cu at 2.51, 3 Cu at 2.52, 2 Cu at 2.57, 2 Cu at 2.64", "height_over_the_clean_slab's_outermost_atom_A": 0.03, "most_displaced_atom_of_the_slab": "Cu, by 2.43 Å, with its neighbours 1 Cu at 2.40, 2 Cu at 2.42, 1 Ir at 2.42 Å", "place": "in the place of the atom that it pushed out", "adatom's_Bader_charge_e": -0.63, "adatom's_Hirshfeld_moment_muB": 0.0, "change_in_the_work_function_eV": -0.03, "atoms_around_the_adatom_A": "Ir 0.00 0.00 0.00; Cu -1.33 -1.33 1.53; Cu -1.32 -1.32 -1.68; Cu 1.31 -1.33 -1.70; Cu -1.33 1.31 -1.70; Cu 1.31 1.31 -1.71; Cu -0.01 2.57 -0.01; Cu 2.57 -0.01 -0.01; Cu 0.02 -2.64 0.02; Cu -2.64 0.02 0.02; Cu -0.01 -0.01 -3.39; Cu 2.58 2.58 -0.02; Cu 2.60 -2.61 -0.02; Cu -2.61 2.60 -0.02; Cu -2.64 -2.64 0.00"}}, "clean_surface": {"work_function_eV": {"r²SCAN+rVV10": 4.54, "PBEsol": 4.58, "RPBE": 4.27}, "top_layer's_d_band_centre_from_the_Fermi_level_eV": {"r²SCAN+rVV10": {"Cu": -2.43}}}, "free_atom": {"moment_muB": {"r²SCAN+rVV10": 3.0, "PBEsol": 3.0, "RPBE": 3.0}}, "run_times": ["r²SCAN+rVV10 relaxation of a bulk metal in the DFT code (1 atoms): 8 s on 8 vCPUs (AMD EPYC).", "r²SCAN+rVV10 relaxation of a clean slab (80 atoms): 387 s on 16 vCPUs (AMD EPYC).", "search for sites and paths on the learned potential PET-MAD-S v1.6.0 (81 atoms): 153 s on 8 vCPUs (Intel Xeon).", "r²SCAN+rVV10 single points that steer the search in the DFT code, 3 runs (81 atoms): 346 to 541 s each on 16 vCPUs (AMD EPYC, Intel Xeon 6975P-C).", "search for sites and paths on the learned potential PET-MAD-S v1.6.0, corrected to the DFT points so far, 2 runs (81 atoms): 272 to 340 s each on 8 vCPUs (AMD EPYC, Intel Xeon).", "r²SCAN+rVV10 points that settle a minimum, and its search for lower states, in the DFT code, 2 runs (81 atoms): 546 to 1,670 s each on 16 vCPUs (AMD EPYC, Intel Xeon).", "r²SCAN+rVV10 points that settle a saddle, and its search for lower states, in the DFT code, 2 runs (81 atoms): 761 to 1,266 s each on 16 vCPUs (AMD EPYC).", "r²SCAN+rVV10 single point of a clean slab, with the search for lower states, in the DFT code (80 atoms): 1,143 s on 16 vCPUs (Intel Xeon).", "r²SCAN+rVV10 states of a free atom in the DFT code (1 atoms): 242 s on 8 vCPUs (AMD EPYC).", "r²SCAN+rVV10 single points for the adatom's vibrations in the DFT code, 2 runs (81 atoms): 911 to 3,511 s each on 16 vCPUs (AMD EPYC, Intel Xeon).", "PBEsol relaxation of a bulk metal in the DFT code (1 atoms): 7 s on 8 vCPUs (AMD EPYC).", "PBEsol relaxation of a clean slab, 2 runs (80 atoms): 22 to 308 s each on 16 vCPUs (AMD EPYC).", "PBEsol single point of a clean slab, with the search for lower states, in the DFT code (80 atoms): 300 s on 16 vCPUs (AMD EPYC).", "PBEsol states of a free atom in the DFT code (1 atoms): 30 s on 8 vCPUs (AMD EPYC).", "PBEsol points that settle a minimum, and its search for lower states, in the DFT code (81 atoms): 356 s on 16 vCPUs (AMD EPYC).", "PBEsol points that settle a saddle, and its search for lower states, in the DFT code, 2 runs (81 atoms): 424 to 663 s each on 16 vCPUs (AMD EPYC).", "RPBE relaxation of a bulk metal in the DFT code (1 atoms): 6 s on 8 vCPUs (AMD EPYC).", "RPBE relaxation of a clean slab, 2 runs (80 atoms): 18 to 238 s each on 16 vCPUs (AMD EPYC).", "RPBE single point of a clean slab, with the search for lower states, in the DFT code (80 atoms): 323 s on 16 vCPUs (AMD EPYC).", "RPBE states of a free atom in the DFT code (1 atoms): 49 s on 8 vCPUs (AMD EPYC).", "RPBE points that settle a minimum, and its search for lower states, in the DFT code (81 atoms): 833 s on 16 vCPUs (Intel Xeon).", "RPBE points that settle a saddle, and its search for lower states, in the DFT code, 2 runs (81 atoms): 1,117 to 1,531 s each on 16 vCPUs (AMD EPYC 9755, Intel Xeon)."]}